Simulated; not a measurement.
{"formula": "CoTiO3", "space_group": "R-3", "property": "the electronic and static permittivities, Born charges and optical vibrations at Γ", "method": {"name": "the dielectric response, starting from the crystal as relaxed in HSEsol", "program": "our DFT code", "run_in": "HSEsol", "as_run": ["Our DFT code calculated the response to a field and the vibrations at Γ by perturbation theory in HSEsol, for the relaxed crystal, in its magnetic order. The force constants come from a coarser k-mesh than usual, on which soft polar vibrations come out too soft."], "by_quantity": ["birefringence: HSEsol, of the electrons alone, at long wavelengths; in size", "refractive index: HSEsol, of the electrons alone, at long wavelengths"], "in_general": "Perturbation theory gives the electronic permittivity and, except in most magnets, the Born charges. Where it can't take the ground state's functional, another stands in. Harmonic vibrations give the ions' part. Against measurements, r²SCAN's electronic permittivity was typically 5% off (HSE06's 2%), at worst 31% high or 66% low, and the top frequency 3%. Across 120 crystals, r²SCAN's static permittivity was typically 4% off below 20, and 21% above. Our DFT code gives the electrons' response and force constants. A repeat uses VASP. Our own scripts take slopes where runs give only forces or Berry phases, impose symmetry and sum rules, find the modes, and apply Gonze and Lee's formulas."}, "caution": "Some of these results are doubtful; see the notes after them.", "values": {"electronic_permittivity": 5.28, "static_permittivity": 19.5, "refractive_index": 2.299, "birefringence": 0.166, "lowest_optical_vibration_at_Γ_in_cm⁻¹": 174, "highest_vibration_at_Γ_without_the_longitudinal_shift_in_cm⁻¹": 723, "highest_vibration_at_Γ_with_the_longitudinal_shift_in_cm⁻¹": 784}, "structure": {"cell": {"a": 5.016, "c": 13.736}, "sites": [["Co", "6c", 0, 0, 0.1441], ["Ti", "6c", 0, 0, 0.3547], ["O", "18f", 0.0185, 0.3719, 0.9208]], "relaxed_in": "HSEsol", "starting_structure": "a measured one from the Crystallography Open Database"}, "notes_on_the_results": {"notes": ["Our DFT code calculated the response to a field and the vibrations at Γ by perturbation theory in HSEsol, for the relaxed crystal, in its magnetic order. The force constants come from a coarser k-mesh than usual, on which soft polar vibrations come out too soft.", "Electronic permittivity ε∞, with the ions held: 5.54 in the plane of a and b and 4.78 along c, with a mean of 5.28. Well below the gap and above the vibrations, the mean gives a refractive index of 2.299, and the birefringence is 0.166, with the lower index for a field along c.", "Born charges in e, as means over directions: Co +2.41 (principal values +2.26, +2.26 and +2.70), Ti +5.15 (principal values +3.78, +5.83 and +5.83), O −2.52 (principal values −3.67, −2.48 and −1.41).", "Static permittivity, with the ions free and the cell held: 21.4 in the plane of a and b and 15.7 along c, with a mean of 19.5. Of the 14.2 that the ions add to the mean, 5.76 comes from the vibration at 310 cm⁻¹ (kinetic energy 76% O, 12% Co and 11% Ti), 2.58 from that at 244 cm⁻¹ (52% Co and 45% O) and 2.17 from that at 432 cm⁻¹ (93% O). The lowest vibration that adds 0.1 or more is at 238 cm⁻¹ (48% Co, 40% Ti and 13% O), and adds 0.66. The polar vibrations' mean frequency, weighted by what each adds and taken over inverse squares, is 321 cm⁻¹.", "Optical vibrations at Γ, without the longitudinal shift, run from 174 to 723 cm⁻¹, and number 27. The lowest one's kinetic energy is 87% Co and 12% Ti, and the highest one's 99% O. With the field that a long polar wave brings, the highest frequency in any direction is 784 cm⁻¹, and that vibration's kinetic energy is 68% O and 29% Ti."]}, "run_times": {"this_calculation": ["Our DFT code, HSEsol DFPT Γ-point phonons with their ground state (20 atoms, 25 k-points, spin-polarised): 1.9 h on 16 vCPUs (AMD EPYC).", "Our DFT code, HSEsol single point (20 atoms, 49 k-points, spin-polarised): 2.2 min on 16 vCPUs (Intel Xeon).", "Our DFT code, HSEsol DFPT permittivity and Born charges with their ground state (20 atoms, 49 k-points, spin-polarised): 18 min on 32 vCPUs (AMD EPYC).", "Together these used 40 vCPU-hours."]}}